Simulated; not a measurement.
{"formula": "C7H8BBrO3", "space_group": "P-1", "property": "Bader charges", "method": {"name": "r²SCAN+rVV10, with Bader's analysis of the density", "program": "our DFT code", "known_error": "In our tests on over 100 crystals, our DFT code's and VASP's mean charges of an element differed by 0.01 e in the median, and by about 0.3 e at most, in perchlorates, where our DFT code's match a calculation with all the electrons."}, "notes": ["Sites are numbered by element in the order of the structure's list, and are given only where an element's atoms differ by 0.05 e or more.", "A Bader charge is not an oxidation state: in a salt it's usually smaller, and in an alloy it also counts how the atoms share the space.", "Our own script averages the atoms' charges, and gives any maximum of the density on a bond between two like atoms of a non-metal or metalloid to those atoms.", "The remaining notes are on the crystal's structure and ground state.", "In a crystal of molecules, the gap in r²SCAN+rVV10 was typically 35 to 45% narrower than by G₀W₀ in our tests."], "structure": {"cell": {"a": 7.395, "b": 7.8, "c": 8.143, "alpha": 69.29, "beta": 70.87, "gamma": 87.76}, "sites": [["C", "2i", 0.0064, 0.2521, 0.321], ["C", "2i", 0.0578, 0.7446, 0.3716], ["C", "2i", 0.067, 0.2203, 0.4753], ["C", "2i", 0.0658, 0.2206, 0.0263], ["C", "2i", 0.1727, 0.6853, 0.6786], ["C", "2i", 0.2349, 0.681, 0.3723], ["C", "2i", 0.2937, 0.6514, 0.5242], ["H", "2i", 0.0139, 0.7693, 0.2515], ["H", "2i", 0.0617, 0.8756, 0.9191], ["H", "2i", 0.0332, 0.3595, 0.9552], ["H", "2i", 0.1836, 0.181, 0.929], ["H", "2i", 0.2229, 0.6662, 0.7943], ["H", "2i", 0.343, 0.1291, 0.2391], ["H", "2i", 0.4343, 0.6076, 0.523], ["H", "2i", 0.4168, 0.0401, 0.6492], ["B", "2i", 0.2617, 0.1398, 0.487], ["O", "2i", 0.1314, 0.2157, 0.1744], ["O", "2i", 0.3008, 0.105, 0.6469], ["O", "2i", 0.3924, 0.1024, 0.3416], ["Br", "2i", 0.4024, 0.6384, 0.158]], "relaxed_in": "r²SCAN+rVV10", "starting_structure": "a measured one from the Crystallography Open Database"}, "values": {"mean_charges_e": {"C": 0.03, "H": 0.21, "B": 2.3, "O": -1.35, "Br": -0.12}, "charges_of_unlike_sites_e": {"C1": 0.49, "C2": 0.01, "C3": -0.61, "C4": 0.42, "C5": -0.02, "C6": -0.12, "C7": 0.02, "H1": 0.07, "H2": 0.06, "H3": 0.03, "H4": 0.09, "H5": 0.07, "H6": 0.63, "H7": 0.08, "H8": 0.64, "O1": -1.18, "O2": -1.45, "O3": -1.44}, "mean_basin_volumes_Å3": {"C": 10.3, "H": 5.1, "B": 2.0, "O": 16.4, "Br": 38.3}}, "ground_state": {"method": "r²SCAN+rVV10", "program": "our DFT code", "energy_above_hull_meV_per_atom": 222, "magnetic_order": "none"}, "notes_on_the_results": {"notes": ["The basins leave out 2% of the cell, where the density is under 0.001 electrons per bohr³.", "The remaining notes are on the crystal's structure and ground state.", "Its volume ends 6% smaller than in the measured structure from which it began. The calculation leaves out thermal and zero-point expansion."]}, "run_times": {"this_property": ["Our DFT code, r²SCAN+rVV10 single point with Bader charges (40 atoms, 100 k-points): 25 s on 16 vCPUs (AMD EPYC)."]}}